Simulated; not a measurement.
{"formula": "Ca3TmSb3", "space_group": "Cc", "property": "relaxed structure and formation energy", "method": {"name": "r²SCAN+rVV10", "program": "our DFT code"}, "notes": ["A learned potential took the relaxation's first steps, and DFT finished it. No distortion of lower symmetry was looked for, except any that an order of spins or orbitals brings, so the crystal may be unstable against one.", "The values with spin–orbit coupling rest on a further run, with no atom moved. All the others leave it out.", "The hull is built from a list of measured and predicted phases of these elements, in the same method. Most of those were relaxed by a learned potential and then loosely by DFT, which in a few left the potential's cell as it was.", "A label such as Ca1 counts that element's sites, in the structure's order.", "Our list of phases has no other structure of this formula, so none was compared.", "Tm is calculated as trivalent, with its 4f electrons held in the core, so their moment and levels are left out. Its PAW file is pslibrary's, regenerated with an added f projector that was set by agreement with VASP.", "Holding 4f in the core leaves false steps in formation energy from one lanthanide to the next. The energy above the hull mostly cancels these steps. A frozen 4f shell overstates the lanthanides' contraction. In our r²SCAN tests against measured cells, insulators' volumes were typically 2% too large with Pr or Nd and 1 to 2% too small with Dy to Tm, against 0.5% too large with Y, La or Lu. Tm's empty 4f level may really lie below the conduction band, and narrow the gap.", "Without spin–orbit coupling, a narrow gap in r²SCAN+rVV10 of a compound of Sb, Te, Hg or Tl can be too wide as well as too narrow.", "With spin–orbit coupling a gap in r²SCAN+rVV10 is usually too narrow, so it needn't be nearer the real one than the gap without.", "Its values with spin–orbit coupling are our DFT code's without it, plus the changes that VASP finds in r²SCAN, since our DFT code can't add it with our PAW files that hold 4f electrons in the core."], "structure": {"cell": {"a": 9.33, "b": 13.091, "c": 8.101, "beta": 125.05}, "sites": [["Ca", "4a", 0, 0.0004, 0], ["Ca", "4a", 0.0996, 0.248, 0.2117], ["Ca", "4a", 0.314, 0.1791, 0.8462], ["Tm", "4a", 0.068, 0.4259, 0.8513], ["Sb", "4a", 0.2396, 0.3821, 0.6021], ["Sb", "4a", 0.3205, 0.0596, 0.4835], ["Sb", "4a", 0.4261, 0.3098, 0.2217]], "relaxed_in": "r²SCAN+rVV10", "before_relaxation": {"source": "a guess, made by putting other elements into another crystal's structure, and relaxing or resizing it with learned potentials", "space_group": "Cc", "cell": {"a": 9.405, "b": 13.192, "c": 8.162, "beta": 124.97}, "sites": [["Ca", "4a", 0, 0.0004, 0], ["Ca", "4a", 0.1029, 0.2492, 0.2161], ["Ca", "4a", 0.3139, 0.1798, 0.8501], ["Tm", "4a", 0.0672, 0.4277, 0.8531], ["Sb", "4a", 0.2404, 0.3823, 0.6044], ["Sb", "4a", 0.3208, 0.06, 0.4854], ["Sb", "4a", 0.4277, 0.31, 0.2252]]}}, "values": {"formation_energy_eV_per_atom": -1.272, "energy_above_hull_meV_per_atom": 0, "band_gap_eV": 0.8, "gap_is_direct": false, "least_direct_gap_eV": 1.04, "density_g_per_cm3": 5.37, "volume_Å3_per_atom": 28.93, "magnetic_order_without_4f_moments": "none", "formation_energy_with_spin_orbit_eV_per_atom": -1.27, "band_gap_with_spin_orbit_eV": 0.59, "least_direct_gap_with_spin_orbit_eV": 0.83, "dimensions_of_bonding": 3, "is_polar": true, "nearest_neighbours_Å": {"Tm–Sb": 3.05, "Ca–Sb": 3.1}, "neighbours": {"Ca1, Ca2 and Ca3": "6 Sb at 3.10 to 3.40 Å, 2 Ca at 3.53 to 3.54 Å and 1 Tm at 3.61 to 3.62 Å", "Tm": "6 Sb at 3.05 to 3.31 Å and 3 Ca (1 at 3.61 and 2 at 3.62 Å)", "Sb1 and Sb2": "2 Tm at 3.05 to 3.27 Å and 6 Ca at 3.11 to 3.40 Å", "Sb3": "6 Ca at 3.10 to 3.40 Å and 2 Tm at 3.28 and 3.31 Å"}, "lowest_mixture_of_other_formulas": [{"formula": "Ca16Sb11", "space_group": "P-42_1m", "share_of_atoms": 0.551, "formation_energy_eV_per_atom": -1.224, "structure_is_from": "Alexandria"}, {"formula": "TmSb", "space_group": "Fm-3m", "share_of_atoms": 0.286, "formation_energy_eV_per_atom": -1.325, "structure_is_from": "the Materials Project"}, {"formula": "Ca5Sb3", "space_group": "Pnma", "share_of_atoms": 0.163, "formation_energy_eV_per_atom": -1.196, "structure_is_from": "the Materials Project"}], "energy_above_that_mixture_meV_per_atom": -24}, "notes_on_the_results": {"notes": ["The formation energy is relative to fcc Ca, hcp Tm (taken without spin, though weak 5d moments would lower that metal by about 25 meV per atom in r²SCAN with 4f frozen) and rhombohedral Sb.", "The relaxed crystal is itself among the listed phases, one built by analogy with a form of Eu₃DySb₃.", "No moments survive from a start with parallel spins.", "The band gap is indirect, from Γ to a point near k = (0.77, 0.42, −0.4). The least direct gap lies at a point near k = (0, 0.07, 0). Here k is in the reciprocal axes of the conventional cell.", "In VASP's r²SCAN, the gap with spin–orbit coupling is 0.61 eV, against 0.82 eV without it. Its band edges weren't searched for again with spin–orbit coupling, so its gap with that may be too wide."], "on_the_method": {"known_error": "On compounds with a large volume per atom in our tests, it missed measured formation enthalpies by 0.06 eV per atom and volumes by 1.7% on average. Its competing phases and elements may have used any of our builds. Put on one zero, their energies agreed within 0.13 meV per atom in nine of ten, but about one magnetic run in fifty ended in another state."}}, "run_times": {"relaxation_and_ground_state": ["The learned potential PET-OMat, first guess at the structure, which DFT may not use (14 atoms): 14 s on 4 vCPUs (AMD EPYC).", "Our DFT code, r²SCAN+rVV10 single point (14 atoms, 3×3×3 k-mesh, spin-polarised): 52 s on 4 vCPUs (Intel Xeon).", "Our DFT code, r²SCAN+rVV10 single point, 2 runs (14 atoms): 24 s (128 k-points) and 36 s (96 k-points) on 16 vCPUs (Intel Xeon).", "Our DFT code, r²SCAN+rVV10 relaxation (14 atoms, 45 k-points, 5 steps): 20 s on 16 vCPUs (Intel Xeon).", "Our DFT code, r²SCAN+rVV10 single point with band energies, 5 runs (14 atoms, 60 k-points): from 14 s (bands at 6 k-points) to 57 s (bands at 85 k-points) on 16 vCPUs, summing to 2.2 min."]}}